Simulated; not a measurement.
{"formula": "La2Cu3Ge5", "space_group": "Ibam", "property": "Bader charges", "method": {"name": "r²SCAN, with Bader's analysis of the density", "program": "our DFT code", "known_error": "In our tests on over 100 crystals, our DFT code's and VASP's mean charges of an element differed by 0.01 e in the median, and by about 0.3 e at most, in perchlorates, where our DFT code's match a calculation with all the electrons."}, "notes": ["Sites are numbered by element in the order of the structure's list, and are given only where an element's atoms differ by 0.05 e or more.", "A Bader charge is not an oxidation state: in a salt it's usually smaller, and in an alloy it also counts how the atoms share the space.", "Our own script averages the atoms' charges, and gives any maximum of the density on a bond between two like atoms of a non-metal or metalloid to those atoms.", "Electrons between the atoms, as in an electride, count as an atom's unless the density has a maximum there."], "structure": {"cell": {"a": 9.868, "b": 12.331, "c": 6.171}, "sites": [["La", "8j", 0.245, 0.3755, 0], ["Cu", "4a", 0, 0, 0.25], ["Cu", "8j", 0.1181, 0.631, 0], ["Ge", "4b", 0.5, 0, 0.25], ["Ge", "8g", 0, 0.244, 0.25], ["Ge", "8j", 0.1396, 0.1115, 0]], "relaxed_in": "r²SCAN", "starting_structure": "a calculated one from the Alexandria database"}, "values": {"mean_charges_e": {"La": 1.54, "Cu": -0.25, "Ge": -0.47}, "charges_of_unlike_sites_e": {"Cu1": -0.18, "Cu2": -0.28, "Ge1": -0.49, "Ge2": -0.39, "Ge3": -0.53}, "mean_basin_volumes_Å3": {"La": 21.7, "Cu": 14.9, "Ge": 19.9}}, "ground_state": {"method": "r²SCAN", "program": "our DFT code", "energy_above_hull_meV_per_atom": 64, "magnetic_order": "none"}, "run_times": {"this_property": ["Our DFT code, r²SCAN single point with Bader charges (20 atoms, 256 k-points): 51 s on 16 vCPUs (Intel Xeon)."]}}